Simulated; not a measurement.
{"formula": "K2Nd2PaSe6", "space_group": "C2/m", "property": "refractive index and optical absorption", "method": {"name": "r²SCAN+rVV10 by independent particles, moved to HSE06's gap, without excitons, local fields, phonons or spin–orbit coupling", "program": "our DFT code", "known_error": "We have no test on magnets or with 4f electrons held in the core, and in our tests on 54 other crystals with direct gaps over 1.2 eV, it missed the refractive index measured below the gap by 3% on average."}, "notes": ["Spin–orbit coupling, which is left out, splits a partly filled f shell, and may change the gap and this spectrum markedly.", "The onsets share the error of HSE06's gap. We have no test on such magnets, and in our tests on four magnetic dioxides of actinides HSE06 missed the measured gap by 0.3 eV on average.", "Coordinates of k are in the reciprocal axes of the conventional cell.", "The remaining notes are on the crystal's structure and ground state.", "Few compounds of Pa have been made, so a missing competing phase is likelier than usual.", "Nd is calculated as trivalent, with its 4f electrons held in the core, so their moment and levels are left out. Its PAW file is pslibrary's, regenerated with an added f projector that was set by agreement with VASP.", "A partly filled 5f shell has several states in r²SCAN, and a calculation can end in one that is up to 0.1 eV per atom above the lowest, with another gap and another ranking of the magnetic orders.", "r²SCAN puts the filled 5f levels of protactinium too high and the empty ones too low, so the real gap may be much wider than r²SCAN's.", "The ground state's values with spin–orbit coupling are our DFT code's without it, plus the changes that VASP finds in r²SCAN, since our DFT code can't add it with our PAW files that hold 4f electrons in the core.", "r²SCAN+rVV10 can choose the wrong magnetic order, or give one to a crystal that really has none."], "caution": "Some of these results are doubtful; see the notes after them.", "structure": {"cell": {"a": 7.398, "b": 12.747, "c": 8.037, "beta": 108.1}, "sites": [["K", "4g", 0, 0.1692, 0], ["Nd", "4h", 0, 0.334, 0.5], ["Pa", "2c", 0, 0, 0.5], ["Se", "4i", 0.2515, 0, 0.2913], ["Se", "8j", 0.2323, 0.1624, 0.7091]], "relaxed_in": "r²SCAN+rVV10", "starting_structure": "a calculated one from the Alexandria database"}, "values": {"refractive_index_at_long_wavelengths": 2.21, "electronic_permittivity": 4.87, "refractive_index_at_589_nm": 2.46, "refractive_index_at_589_nm_by_polarisation": {"perpendicular to the ab plane": 2.17, "along b": 2.59, "along a": 2.59}, "birefringence_at_long_wavelengths": 0.195, "birefringence_at_589_nm": 0.421, "abbe_number": null, "onset_of_direct_absorption_at_1_per_μm_eV": 2.07, "onset_above_band_gap_eV": 0.06, "onset_of_direct_absorption_at_10_per_μm_eV": 4.24, "direct_absorption_at_589_nm_per_μm": 1.7, "efficiency_of_an_ideal_solar_cell_0.5_μm_thick_by_direct_absorption_percent": 16.5}, "ground_state": {"method": "r²SCAN+rVV10", "program": "our DFT code", "energy_above_hull_meV_per_atom": 23, "magnetic_order_without_4f_moments": "ferromagnetic", "kind_of_order_is_decided_in_this_method": false}, "notes_on_the_results": {"notes": ["Every transition is moved up by 1.31 eV, which makes the least direct gap 2.01 eV, as in HSE06. That is also its band gap.", "The transition across r²SCAN+rVV10's least direct gap, at the zone-boundary point k = (0, 1, 0), is weak: its Kane energy 2|p|²/m is 0.04 eV, as a mean over polarisations. The first transition at that point whose mean Kane energy is 1 eV or more lies 2.20 eV higher.", "Some polarisation reaches 1 per μm at 2.04 eV, but from 3.37 to 3.90 eV none does, and only at 3.98 eV do they all. The first polarisation lies at 8° from a and the last at 11° from c, 53° apart. In between, the strongest absorption falls back to 0.17 per μm, at 3.47 eV.", "Up to 9 eV, the mean ε₂, smoothed by 0.1 eV, has peaks of 0.87 at 2.2 eV, 7.2 at 4.6 eV and 8.0 at 7.7 eV.", "Light of 589 nm lies above the direct gap, so the index there is the real part of a complex one, which we haven't tested and which can change fast with the wavelength. The mean index doesn't rise from 656 nm to 486, where it is 2.34 and 2.29, so it has no Abbe number.", "Sunlight (AM1.5G) offers 14.4 mA/cm² above the band gap of 2.01 eV, of which a film 500 nm thick on a mirror, with no reflection at its front, absorbs 10.5. With only the radiative loss of a perfect absorber with that gap, a film's efficiency would be 16.5%. That is as uncertain as the absorption near the edge.", "The shift exceeds the gap that it corrects, so the strength of the absorption near the edge is uncertain. Where that absorption is strong, the index is uncertain too, even at long wavelengths. In a magnet one shift for all transitions is crude, and those within an ion's own shell, which colour many such crystals, are missing. With Pa, spin–orbit coupling could lower the edge by anything from almost nothing to about 1.2 eV, and no value from this spectrum is corrected for that. If p, d or f levels of Pa form a band edge, spin–orbit coupling mixes them, which can brighten a weak or forbidden transition, though not one that parity forbids, and can shrink the spread between polarisations. The 4f electrons of Nd are held in the core, so every transition from or to them is missing, and the real crystal can absorb light below these onsets. r²SCAN+rVV10 misplaces the f levels of Pa, so the transitions from or to them are unreliable.", "A weaker band lies below the main absorption, and the onset at 1 per μm may be either's.", "The remaining notes are on the crystal's structure and ground state.", "The ground state's moments on protactinium are the spins alone, without the orbital moments that spin–orbit coupling brings. The real moments on protactinium, and their order, may be quite different, or they may vanish.", "The magnetic order is undecided, since the lowest states are too close to rank with confidence."]}, "run_times": {"this_property": ["Our DFT code, HSE06 single point with band energies, 2 runs (11 atoms, 3×3×3 k-mesh, bands at 6 k-points, spin-polarised): 8.3 to 8.8 min each on 16 vCPUs (Intel Xeon).", "Our DFT code, PBEsol+U single point, 2 runs (11 atoms, 8 k-points, spin-polarised): 13 s to 2.6 min each on 4 vCPUs (Intel Xeon).", "Our DFT code, PBEsol+U search for the lowest filling of the orbitals (11 atoms, 8 k-points, spin-polarised, light settings): 24 s on 4 vCPUs (Intel Xeon).", "Our DFT code, r²SCAN+rVV10 single point with independent-particle optics, 2 runs (11 atoms, 108 k-points, spin-polarised): 1.9 min (1 k-point for the optics, 41 empty bands) and 13 min (85 empty bands, k·p interpolation between the k-points) on 16 vCPUs (Intel Xeon).", "Together these used 8.7 vCPU-hours."]}}